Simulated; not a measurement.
{"formula": "WMnAl2", "space_group": "P4mm", "property": "optical response and colour of a metal", "method": {"name": "r²SCAN", "program": "dft", "known_error": "In our tests on 21 metals, its reflectance near 633 nm missed the measured one by 4 percentage points in the median, but by 19 to 28 in copper, TiN and AuAl₂, and in an earlier test by 38 in VN."}, "notes": ["The spectrum is that of independent particles, without local fields or spin–orbit coupling. The free electrons' damping isn't calculated, but taken as 0.1 eV. The transitions between bands are smeared by 0.1 eV, and their lifetimes, which would smooth peaks and dips, are left out.", "A reflectance is a flat surface's at normal incidence, and the colour is that of its mirror reflection in daylight. They and ε are means over polarisations. The film is free-standing and has that mean ε, and the sunlight is AM1.5G. The sphere is far smaller than the wavelength, and a value for a range is a mean over photon energy.", "The lowest plasmon is taken as the first energy at which ε₁ rises through zero with an ε₂ under 2, or under 5 if that zero is sharp. The strongest peak of energy loss can lie far higher. Over 8 eV ε₁ often grazes zero, so the plasmon can be many eV wide, and another zero could have counted. Its energy hasn't been tested against measurement."], "structure": {"cell": {"a": 3.014, "c": 5.985}, "sites": [["W", "1a", 0, 0, 0], ["Mn", "1b", 0.5, 0.5, 0.2394], ["Al", "1a", 0, 0, 0.4595], ["Al", "1b", 0.5, 0.5, 0.7324]], "relaxed_in": "r²SCAN", "starting_structure": "a calculated one from the Alexandria database"}, "values": {"unscreened_plasma_energy_of_free_electrons_eV": 3.01, "least_unscreened_plasma_energy_over_polarisations_eV": 1.73, "polarisation_of_plasmon_and_onset": "across c", "lowest_plasmon_eV": 20.43, "interband_onset_eV": 0.89, "reflectance_percent": {"450 nm": 56, "550 nm": 54, "633 nm": 54, "650 nm": 54}, "permittivity_at_633_nm": {"ε1": 22, "ε2": 25}, "interband_ε2": {"0.5 eV": 0.18, "0.75 eV": 0.6, "1 eV": 3.5, "1.25 eV": 7.6, "1.5 eV": 23, "2 eV": 25, "3 eV": 29, "5 eV": 13}, "colour_CIELAB": {"L*": 79, "a*": 0, "b*": -2, "C*": 2}, "sunlight_absorbed_by_an_opaque_piece_percent": 48, "daylight_through_a_10_nm_film_percent": 15, "width_of_hyperbolic_range_eV": 0.19, "absorption_of_a_small_sphere_in_water_um2_per_um3": {"400 to 700 nm": 6.0, "700 to 1350 nm": 1.3}, "mean_interband_ε2_from_800_to_2500_nm": 6.2}, "ground_state": {"method": "r²SCAN", "program": "dft", "energy_above_hull_meV_per_atom": 142, "magnetic_order": "none"}, "notes_on_the_results": {"notes": ["The free electrons' plasma energy is 3.01 eV (3.5 across c and 1.7 along c). The plasmon is given for light polarised across c, where the crystal conducts best. That polarisation's ε₁ first rises through zero at 0.62 eV, but with an ε₂ of 5.2 that is too damped to count as a plasmon. The lowest zero that is sharp, or has little loss, is the plasmon at 20.43 eV.", "Up to 8 eV, the mean ε₂ of the transitions between bands has a local peak of 33 at 2.6 eV. For light polarised across c, the ε₂ of the transitions between bands first reaches 1 at 0.89 eV. A clear window, in which it stays under 1 just above the plasmon, is looked for only where the plasmon lies under 5 eV.", "At 633 nm, depending on the polarisation, it reflects 55% across c and 51% along c, a contrast of 4 points.", "Between 0.5 and 5 eV, a small sphere of it in water absorbs with its most prominent peak at 0.59 eV, where its cross-section for each volume is 7.2 μm² per μm³ and ε is −3.2 + 5.9i for the polarisation that absorbs most. By 5 eV that cross-section has risen further, to 40. The sphere's plasmon needs ε₁ near −3.5 and a small ε₂.", "From 0.37 eV to 0.56 eV the crystal is hyperbolic: ε₁ is negative for one polarisation and positive for another, and in both larger in size than ε₂. The loss matters least at 0.42 eV, where ε is −36 + 16i across c and 10 + 4.0i along c. Its lower end is set by the positive ε₁, and just beyond it ε is 4.9 + 6.1i along c. Its upper end is set by the negative ε₁, and just beyond it ε is −5.7 + 6.5i across c."]}, "run_times": {"this_property": ["r²SCAN single point with independent-particle optics (4 atoms, 980 k-points, 245-point k-mesh for the optics, 46 bands, k·p interpolation between the k-points): 34 s on 4 vCPUs (AMD EPYC)."]}}